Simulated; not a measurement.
{"formula": "Ba3Hf2S7", "space_group": "I4/mmm", "property": "surface energy and band edges", "of": {"face": "(1 0 0)", "termination": "Ba3Hf2S7, with Ba3Hf2S7 at 2.48 Å beneath it as cut"}, "method": {"name": "r²SCAN+rVV10 on a slab, with HSE06 for the band edges that are marked so", "program": "dft", "known_error": "In our tests on ten faces, ionisation energies were on average 0.4 eV off in HSE06 and 0.8 in r²SCAN, and up to 1.1 and 1.7 too low (MgO), and seven faces' affinities 0.3 and 0.4 eV off on average, and up to 0.9 and 1.2; the surface energy is untested."}, "notes": ["The band edges are the crystal's own, and leave out the face's states in the gap.", "The cut breaks 15.8 Ba–S (3.30 to 3.53 Å) and 3.2 Hf–S (2.48 Å) bonds per nm², for the two new faces together.", "The slab is bare and stoichiometric. A learned potential (PET-OMat) chose its cut and starting positions, from which r²SCAN+rVV10 relaxed it, with its middle held. A reconstruction may have been missed.", "The values leave out spin–orbit coupling."], "caution": "The crystal's structure or ground state is in some doubt; see the notes after the results.", "structure": {"cell": {"a": 4.954, "c": 25.551}, "sites": [["Ba", "2a", 0, 0, 0], ["Ba", "4e", 0, 0, 0.1814], ["Hf", "4e", 0, 0, 0.4002], ["S", "2b", 0, 0, 0.5], ["S", "4e", 0, 0, 0.3024], ["S", "8g", 0, 0.5, 0.0958]], "relaxed_in": "r²SCAN+rVV10", "starting_structure": "a calculated one from the Alexandria database", "slab": {"atoms": 96, "thickness_A": 19.8, "surface_cell": {"a": 4.95, "b": 25.55, "gamma": 90.0}}}, "values": {"surface_energy_J_per_m2": 0.66, "ionisation_energy_eV": 5.0, "electron_affinity_eV": 3.98, "ionisation_energy_hse06_eV": 5.3, "electron_affinity_hse06_eV": 3.8, "gap_at_face_eV": 0.47, "filled_surface_states_above_valence_top_eV": 0.55, "tensile_surface_stress_averaged_over_directions_N_per_m": 0.8, "outer_atoms_move_out_from_slab_middle_A": {"S": {"least": -0.36, "greatest": 0.29}, "Ba": -0.42, "Hf": -0.11}}, "ground_state": {"method": "r²SCAN+rVV10", "program": "dft", "energy_above_hull_meV_per_atom": 5, "magnetic_order": "none"}, "notes_on_the_results": {"notes": ["The remaining notes are on the crystal's structure and ground state.", "At its size, the gap in r²SCAN+rVV10 is typically 20 to 40% too narrow, by our tests, and can be under half the real one."]}, "run_times": {"this_property": ["The learned potential PET-OMat, first guess at the structure, which DFT may not use (12 atoms): 10 s on 4 vCPUs (AMD EPYC).", "The learned potential PET-OMat, screening and relaxations of candidate slabs, 3 runs (at most 128 atoms): from 72 s (1 face) to 8.2 min (14 faces) on 16 vCPUs (AMD EPYC), summing to 12 min.", "r²SCAN+rVV10 relaxation in a fixed cell (12 atoms, 16 k-points, cell with vacuum, 5 steps): 20 s on 4 vCPUs (AMD EPYC).", "r²SCAN+rVV10 relaxation in a fixed cell, 7 runs (cell with vacuum): from 11 s (24 atoms, 16 k-points, 2 steps) to 2.8 min (120 atoms, 4 k-points, 8 steps) on 16 vCPUs (AMD EPYC), summing to 9.3 min.", "r²SCAN+rVV10 single point, 4 runs (12 atoms): from 12 s (25 k-points, cell with vacuum) to 15 s (108 k-points) on 4 vCPUs (AMD EPYC), summing to 51 s.", "r²SCAN+rVV10 single point, 12 runs: from 11 s (24 atoms, 36 k-points, cell with vacuum) to 2.3 min (120 atoms, 6 k-points, cell with vacuum) on 16 vCPUs (AMD EPYC), summing to 10 min.", "r²SCAN+rVV10 single point with band energies, 4 runs (cell with vacuum): from 23 s (24 atoms, 36 k-points, bands at 17 k-points) to 4.5 min (120 atoms, 6 k-points, bands at 14 k-points) on 16 vCPUs (AMD EPYC), summing to 12 min.", "r²SCAN+rVV10 single point with band energies, 2 runs (12 atoms, bands at 1 k-point): 8 s (25 k-points) and 11 s (64 k-points) on 4 vCPUs (AMD EPYC).", "HSE06 single point with band energies (12 atoms, 64 k-points, bands at 2 k-points): 24 s on 16 vCPUs (AMD EPYC).", "HSE06 single point, 4 runs (cell with vacuum): from 17 s (12 atoms, 16 k-points) to 3.2 min (60 atoms, 4 k-points) on 16 vCPUs (AMD EPYC), summing to 9.0 min.", "Together these used 14 vCPU-hours.", "These runs were for 4 cuts of its faces together."]}}